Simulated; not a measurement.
{"material": "amorphous SiO₂/largely crystalline HfO₂ with an oxide layer of 50% Tc and 50% Y, at 3.6×10¹⁴ cations/cm²", "family": "thinner and thicker dipole layers between amorphous silica and largely crystalline hafnia", "design": {"dopant": "Tc", "codopant": "Y", "share": 50, "cations": 4}, "added_cations_1e14_per_cm2": {"Tc": 1.81, "Y": 1.81}, "method": "Learned potentials made this structure. NEP89 quenched the two films, and PET-MAD relaxed them, and then, with every mass set to 25 u, melted the middle of the stack at 5000 K, held it at 3200 K for 4.5 ps, cooled it to 1400 K in 9 ps and then to 100 K, and relaxed it. r²SCAN at 500 eV (PAW, Γ point, dipole correction) then relaxed it for up to 12 steps, towards 0.12 eV/Å. Atoms tagged 0 stayed where the potentials put them, and those tagged 2 moved as one body. The undoped stacks' and crystalline oxides' values were calculated beforehand in the DFT code, with the same PAW files. A threshold shift is the vacuum step of a blank, which is the same stack with a layer of HfO₂, less this stack's. In trials with Tc alone, at eight cations a cell, no chain of bonds joined the silica to the hafnia in 8 of 11 cells. The shift of such a cell is that of two separate faces with the oxide between them, and not of a bonded gate stack. The blank's layer has as many cations as this one. What HSE06 adds to the blank is taken from a blank with eight. No cell was tested for whether bonds still join the silica to the hafnia.", "check_against_measurements": "At this dose the method failed its check. With La, Al and Y, mean shifts from the blank were 0.165 V off, where predicting no shift gives 0.166, though the three came out in the measured order. From the stack with no layer, which wasn't the check's zero, they were 0.05 V off. The measured values were interpolated or scaled from other doses, and the other elements and quantities are unchecked at this one. No measured shift was compared for Tc. Measured with Y alone, in other stacks: −0.14 V for 0.1 nm of its oxide, and −0.22 V for 0.7 nm (Zheng et al., IEEE Transactions on Electron Devices, 2022).", "limits": "There is no silicon channel, gate metal or fixed charge, and the layer was put at the interface by hand. The potentials have no explicit long-range electrostatics. PET-MAD's energies favour large dipoles more than r²SCAN's do, so it probably exaggerates differences between layers. The slab's free faces can set its gap. The melt's height is fixed by an assumed volume for each oxide, which the added thickness mostly repeats.", "note": "This is one small glass. Its step scatters from glass to glass by 0.6 to 1.2 V, depending on the layer, so only the mean of many is a prediction. A state's shares are as the DFT code divides it among the atoms, and another division would give other shares.", "zero_of_the_shifts": "The blank only adds HfO₂ to HfO₂, which should shift nothing, yet its vacuum step lies 0.21 ± 0.05 V from that of the stack with no layer, for an unknown cause. So the zero of these shifts is unsure by about that much, and those from the blank were mostly more negative than the measured ones.", "threshold_shift_of_all_cells_V": {"mean": -0.266, "standard_error": 0.083, "cells": 114, "mean_from_the_stack_with_no_layer": -0.044}, "r2SCAN": {"vacuum_step_hafnia_less_silica_eV": 0.782, "slab_gap_eV": 1.562, "highest_filled_state_shares": {"O": 0.95, "Si": 0.0, "Hf": 0.05, "Tc": 0.0, "Y": 0.0}, "lowest_empty_state_shares": {"O": 0.49, "Si": 0.0, "Hf": 0.02, "Tc": 0.48, "Y": 0.01}, "threshold_shift_V": -1.699, "largest_force_left_eV_per_angstrom": 0.095, "dopants": {"Tc": {"effective_coordination_number": 4.23, "oxygen_bond_angstrom": 1.743, "share_of_its_oxygens_on_Si": 0.0, "share_of_its_oxygens_on_Hf": 0.67}, "Y": {"effective_coordination_number": 5.53, "oxygen_bond_angstrom": 2.281, "share_of_its_oxygens_on_Si": 0.5, "share_of_its_oxygens_on_Hf": 0.5}}, "Si_O_Si_bridges": 44, "oxygens_on_one_Si": 7, "O_O_bonds": 0}, "structure_from_the_learned_potentials": {"cell_angstrom": [10.5, 10.5, 29.0], "elements": "O Si O O O O O O Si Si O O O Si O O O Si O O Si O O O Si Si O Si Si Si Si O O O O O O Si Si O Si O Si O O O O O Si Si O O O Si O O O Si O O Si O Si O O Si Si O O O O O Hf O O O Hf O O O O O O O O O Hf O Hf O O O O O O O Hf O O O O O Hf O Hf O O O Hf O Hf Hf Hf O O O Hf O Hf Hf O O O Hf Hf O Hf O Hf O O Hf O O O Hf O Hf Hf Hf O Hf O O O O O O O Tc Tc O O O O Y O Y", "tags": "11000011000111110101000110110001100010001001010111000100100101010110100021211122221122221212212211122111121222221212111121122122212211111212211111111111111111", "positions_angstrom": [[9.375, 4.983, 10.029], [0.428, 1.534, 9.237], [7.84, 9.416, 5.923], [8.157, 5.403, 7.712], [1.144, 0.239, 6.169], [3.814, 4.537, 5.91], [6.956, 8.683, 10.485], [6.816, 0.886, 9.934], [5.002, 1.686, 6.445], [2.759, 5.348, 6.872], [5.724, 2.92, 5.699], [5.052, 1.208, 12.745], [4.736, 10.006, 10.566], [4.693, 10.239, 12.215], [3.855, 4.468, 12.317], [7.178, 4.732, 14.493], [7.448, 3.324, 9.22], [9.92, 5.307, 11.551], [1.737, 1.59, 8.291], [3.195, 9.925, 12.799], [8.158, 5.497, 6.084], [0.932, 2.723, 5.971], [3.029, 6.828, 6.291], [6.459, 4.151, 12.143], [10.076, 8.232, 11.974], [9.995, 9.21, 8.975], [9.918, 8.865, 10.496], [0.028, 2.582, 12.286], [6.322, 9.556, 6.489], [4.019, 7.942, 6.907], [8.679, 4.283, 8.762], [5.196, 5.571, 10.276], [0.133, 6.747, 11.637], [1.177, 5.092, 6.771], [6.14, 9.698, 8.107], [0.122, 8.522, 5.926], [1.204, 1.834, 13.017], [4.744, 5.787, 8.769], [5.435, 4.437, 6.154], [9.903, 0.354, 9.024], [7.188, 5.362, 13.026], [5.652, 0.36, 5.828], [0.051, 3.935, 6.549], [6.478, 6.738, 12.512], [9.838, 3.474, 7.944], [5.082, 2.962, 10.325], [8.956, 8.503, 7.962], [0.666, 8.992, 12.871], [2.17, 8.837, 13.545], [6.199, 2.282, 9.363], [4.578, 7.365, 8.343], [5.369, 8.294, 6.075], [9.338, 4.465, 5.595], [6.993, 8.225, 12.076], [8.583, 6.984, 5.684], [2.973, 9.179, 6.816], [8.997, 2.363, 12.693], [1.333, 9.26, 6.773], [5.412, 1.902, 7.99], [0.403, 4.183, 12.105], [9.041, 8.372, 6.34], [5.868, 9.191, 12.779], [1.845, 1.586, 6.672], [8.549, 8.342, 12.558], [5.596, 4.886, 7.716], [5.061, 4.276, 11.29], [6.147, 9.897, 9.733], [3.397, 1.702, 6.262], [2.73, 7.363, 13.224], [3.217, 5.222, 8.455], [0.969, 8.95, 8.33], [6.674, 5.241, 5.455], [6.569, 7.759, 23.119], [9.544, 9.595, 19.876], [0.025, 6.02, 23.492], [6.632, 4.807, 17.877], [3.345, 5.646, 13.95], [4.821, 9.833, 15.298], [2.467, 9.517, 23.539], [5.272, 9.508, 23.488], [2.786, 4.261, 21.715], [0.066, 4.272, 21.529], [2.122, 9.156, 15.119], [10.25, 5.283, 15.61], [2.468, 6.011, 23.533], [8.041, 0.762, 21.728], [6.568, 0.76, 23.115], [7.714, 9.513, 23.545], [5.202, 4.159, 19.262], [0.072, 0.763, 21.532], [6.965, 7.943, 15.031], [0.018, 2.524, 23.483], [2.791, 0.762, 21.724], [1.343, 3.209, 16.741], [5.322, 7.753, 21.53], [8.044, 7.766, 21.734], [2.84, 2.173, 17.801], [5.001, 2.989, 14.677], [2.817, 1.244, 15.957], [5.315, 4.258, 21.523], [2.462, 2.516, 23.534], [7.437, 0.158, 14.282], [5.328, 0.713, 19.481], [1.679, 0.161, 18.152], [3.039, 9.813, 16.773], [0.074, 7.778, 21.539], [4.45, 5.995, 19.742], [8.038, 4.268, 21.722], [3.906, 6.01, 22.006], [7.709, 2.513, 23.534], [9.156, 6.016, 22.018], [1.318, 4.265, 23.112], [5.716, 4.242, 15.965], [5.321, 0.755, 21.527], [9.235, 4.108, 17.853], [5.271, 6.004, 23.484], [8.355, 6.045, 18.133], [4.045, 2.506, 19.822], [5.11, 7.938, 19.288], [0.083, 4.146, 19.418], [5.267, 2.511, 23.481], [9.292, 5.793, 19.842], [2.283, 6.288, 15.841], [1.324, 7.766, 23.122], [1.318, 0.765, 23.117], [7.014, 7.382, 18.771], [3.907, 9.512, 22.011], [7.714, 6.009, 23.543], [9.151, 2.517, 22.009], [4.216, 3.74, 17.503], [0.024, 9.524, 23.503], [3.902, 2.512, 22.004], [1.364, 2.552, 19.242], [9.166, 7.676, 17.426], [4.099, 9.575, 19.984], [0.148, 0.771, 19.354], [9.14, 0.7, 17.918], [6.564, 4.26, 23.111], [8.292, 9.173, 18.398], [9.16, 9.516, 22.023], [2.792, 7.764, 21.727], [8.096, 2.453, 17.843], [2.226, 4.163, 14.669], [4.316, 0.706, 17.802], [6.555, 2.389, 19.104], [6.607, 9.716, 19.389], [1.145, 5.33, 18.054], [4.116, 8.347, 17.636], [9.386, 2.476, 19.85], [1.252, 4.943, 16.267], [6.522, 9.55, 15.247], [7.062, 9.941, 16.844], [4.839, 5.801, 15.138], [8.692, 5.455, 12.546], [0.319, 2.234, 10.592], [7.002, 2.332, 13.741], [7.249, 2.619, 16.093], [3.109, 2.042, 13.995]]}, "structure_after_r2SCAN": {"cell_angstrom": [10.5, 10.5, 29.0], "elements": "O Si O O O O O O Si Si O O O Si O O O Si O O Si O O O Si Si O Si Si Si Si O O O O O O Si Si O Si O Si O O O O O Si Si O O O Si O O O Si O O Si O Si O O Si Si O O O O O Hf O O O Hf O O O O O O O O O Hf O Hf O O O O O O O Hf O O O O O Hf O Hf O O O Hf O Hf Hf Hf O O O Hf O Hf Hf O O O Hf Hf O Hf O Hf O O Hf O O O Hf O Hf Hf Hf O Hf O O O O O O O Tc Tc O O O O Y O Y", "tags": "11000011000111110101000110110001100010001001010111000100100101010110100021211122221122221212212211122111121222221212111121122122212211111212211111111111111111", "positions_angstrom": [[9.407, 4.984, 10.002], [0.431, 1.529, 9.238], [7.84, 9.416, 5.923], [8.157, 5.403, 7.712], [1.144, 0.239, 6.169], [3.814, 4.537, 5.91], [7.023, 8.678, 10.432], [6.853, 0.882, 9.909], [5.002, 1.686, 6.445], [2.759, 5.348, 6.872], [5.724, 2.92, 5.699], [5.154, 1.187, 12.644], [4.766, 9.982, 10.511], [4.749, 10.225, 12.157], [3.882, 4.439, 12.275], [7.244, 4.774, 14.449], [7.448, 3.324, 9.22], [9.98, 5.305, 11.517], [1.737, 1.59, 8.291], [3.247, 9.95, 12.727], [8.158, 5.497, 6.084], [0.932, 2.723, 5.971], [3.029, 6.828, 6.291], [6.512, 4.148, 12.094], [10.128, 8.225, 11.958], [9.995, 9.21, 8.975], [9.951, 8.873, 10.488], [0.102, 2.602, 12.263], [6.322, 9.556, 6.489], [4.019, 7.942, 6.907], [8.679, 4.283, 8.762], [5.218, 5.56, 10.258], [0.178, 6.75, 11.581], [1.177, 5.092, 6.771], [6.14, 9.698, 8.107], [0.122, 8.522, 5.926], [1.287, 1.815, 12.924], [4.744, 5.787, 8.769], [5.435, 4.437, 6.154], [9.903, 0.354, 9.024], [7.245, 5.357, 12.973], [5.652, 0.36, 5.828], [0.051, 3.935, 6.549], [6.54, 6.72, 12.416], [9.838, 3.474, 7.944], [5.089, 2.952, 10.306], [8.956, 8.503, 7.962], [0.732, 8.98, 12.832], [2.256, 8.819, 13.46], [6.208, 2.273, 9.361], [4.578, 7.365, 8.343], [5.369, 8.294, 6.075], [9.338, 4.465, 5.595], [7.051, 8.208, 12.021], [8.583, 6.984, 5.684], [2.973, 9.179, 6.816], [9.073, 2.405, 12.665], [1.333, 9.26, 6.773], [5.412, 1.902, 7.99], [0.485, 4.203, 12.069], [9.041, 8.372, 6.34], [5.907, 9.157, 12.703], [1.845, 1.586, 6.672], [8.597, 8.33, 12.524], [5.596, 4.886, 7.716], [5.098, 4.262, 11.276], [6.187, 9.891, 9.721], [3.397, 1.702, 6.262], [2.847, 7.381, 13.054], [3.217, 5.222, 8.455], [0.969, 8.95, 8.33], [6.674, 5.241, 5.455], [6.727, 7.717, 22.952], [9.698, 9.55, 19.702], [0.183, 5.979, 23.325], [6.704, 4.816, 17.741], [3.363, 5.664, 13.896], [4.923, 9.861, 15.153], [2.625, 9.475, 23.373], [5.43, 9.466, 23.322], [2.944, 4.219, 21.549], [0.224, 4.23, 21.362], [2.237, 9.092, 15.034], [10.22, 4.991, 15.4], [2.626, 5.969, 23.366], [8.2, 0.72, 21.561], [6.726, 0.718, 22.949], [7.872, 9.471, 23.378], [5.319, 4.12, 19.125], [0.23, 0.722, 21.365], [7.023, 7.925, 14.913], [0.176, 2.482, 23.316], [2.95, 0.72, 21.557], [1.394, 3.102, 16.577], [5.48, 7.712, 21.364], [8.202, 7.724, 21.568], [2.968, 2.128, 17.66], [5.105, 2.972, 14.58], [2.933, 1.195, 15.821], [5.473, 4.216, 21.356], [2.62, 2.474, 23.367], [7.524, 0.117, 14.129], [5.462, 0.668, 19.324], [1.836, 0.128, 18.037], [3.175, 9.766, 16.673], [0.232, 7.736, 21.373], [4.571, 5.956, 19.591], [8.196, 4.226, 21.556], [4.064, 5.969, 21.839], [7.867, 2.471, 23.367], [9.314, 5.974, 21.852], [1.476, 4.223, 22.945], [5.781, 4.242, 15.876], [5.479, 0.713, 21.361], [9.301, 4.06, 17.715], [5.429, 5.962, 23.317], [8.463, 6.014, 17.973], [4.174, 2.452, 19.658], [5.251, 7.886, 19.134], [0.178, 4.114, 19.255], [5.425, 2.47, 23.314], [9.431, 5.77, 19.668], [2.138, 6.252, 15.552], [1.482, 7.724, 22.955], [1.476, 0.723, 22.95], [7.169, 7.363, 18.656], [4.065, 9.47, 21.844], [7.872, 5.968, 23.376], [9.31, 2.475, 21.842], [4.3, 3.716, 17.367], [0.182, 9.482, 23.336], [4.06, 2.47, 21.838], [1.483, 2.539, 19.061], [9.258, 7.633, 17.22], [4.244, 9.531, 19.807], [0.286, 0.734, 19.205], [9.296, 0.653, 17.75], [6.722, 4.219, 22.944], [8.437, 9.132, 18.244], [9.318, 9.475, 21.856], [2.95, 7.722, 21.56], [8.226, 2.386, 17.703], [2.326, 4.066, 14.551], [4.455, 0.678, 17.634], [6.679, 2.361, 18.942], [6.765, 9.703, 19.22], [1.183, 5.283, 17.823], [4.314, 8.308, 17.451], [9.515, 2.431, 19.68], [1.247, 4.804, 16.06], [6.616, 9.538, 15.135], [7.185, 9.957, 16.705], [4.867, 5.79, 15.051], [8.747, 5.448, 12.495], [0.308, 2.272, 10.558], [7.09, 2.306, 13.713], [7.338, 2.591, 15.97], [3.226, 2.013, 13.884]]}, "run_times": ["melt and quench of 2 cells with the learned potential PET-MAD, 64 runs (158 atoms): 2,080 to 5,128 s each on 4 vCPUs (AMD EPYC, Intel Xeon).", "r²SCAN relaxation, 128 runs (158 atoms): 125 to 677 s each on 16 vCPUs (AMD EPYC, Intel Xeon).", "HSE06 single point, 3 runs (158 atoms): 720 to 1,061 s each on 16 vCPUs (AMD EPYC)."]}